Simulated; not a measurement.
{"material": "amorphous Zn₆₂W₂₀Ga₁₈ oxide", "nominal_atomic_percent": {"Ga": 7.23, "O": 59.84, "W": 8.03, "Zn": 24.9}, "how_its_cells_were_made": "The learned potential PET-MAD-S 1.6 cooled 6 melts of about 100 atoms (starting temperature 2300 to 4200 K) at 51 to 93 K/ps, with its pressure corrected to DFT's, to 45% of their starting temperature, and then to 300 K in a few ps. VASP, in r²SCAN+rVV10 without spin, then relaxed each glass's atoms and volume at 0 K. Springs kept the hot anions from pairing. So fast a quench leaves more disorder than a real glass has, and the composition may really crystallise or unmix.", "cell": "Number 1 of 6. One cell's values scatter about the glass's.", "atoms_in_the_cell": {"Ga": 8, "O": 61, "W": 8, "Zn": 25}, "structure": {"method": "A learned potential's quench, last relaxed in r²SCAN+rVV10 by our DFT code.", "cubic_cell_side_angstrom": 11.032, "positions_angstrom": {"Ga": [[10.84, 0.84, 3.68], [5.51, 10.53, 1.39], [9.6, 1.28, 6.15], [9.28, 7.33, 0.91], [8.51, 4.65, 0.08], [2.28, 5.44, 8.24], [7.63, 5.1, 3.09], [10.31, 4.0, 4.38]], "O": [[9.43, 0.85, 2.52], [1.81, 6.35, 6.71], [2.63, 0.88, 5.78], [8.02, 1.37, 10.16], [6.22, 6.45, 3.21], [4.67, 2.82, 6.0], [1.69, 3.36, 6.43], [3.03, 6.37, 9.67], [1.93, 10.2, 9.2], [7.86, 8.44, 0.7], [6.4, 10.31, 10.79], [7.54, 10.26, 8.33], [7.79, 9.22, 3.8], [7.55, 4.27, 9.51], [2.23, 8.69, 0.93], [10.07, 1.99, 7.79], [5.34, 6.35, 0.08], [9.06, 3.88, 3.1], [1.04, 3.09, 2.56], [8.62, 6.17, 4.45], [2.17, 7.78, 3.53], [0.6, 7.94, 9.63], [3.19, 1.54, 8.4], [5.04, 10.9, 6.55], [0.56, 4.93, 8.79], [5.21, 2.6, 10.77], [10.75, 8.01, 5.19], [10.21, 10.86, 5.14], [6.74, 7.8, 9.34], [9.1, 6.68, 7.55], [5.29, 8.84, 2.12], [1.27, 5.53, 1.08], [3.26, 5.13, 2.61], [0.64, 5.24, 4.23], [6.27, 3.78, 3.57], [3.95, 5.57, 5.32], [9.86, 4.69, 6.11], [3.54, 4.09, 8.1], [3.7, 2.56, 2.18], [1.2, 11.0, 2.91], [7.39, 3.27, 0.89], [5.07, 6.39, 7.95], [10.69, 10.09, 7.68], [8.11, 5.88, 1.46], [4.29, 8.77, 9.66], [3.87, 0.09, 0.86], [7.77, 1.41, 5.79], [10.77, 0.15, 10.39], [9.39, 8.99, 9.86], [2.32, 9.37, 6.06], [6.93, 7.37, 6.06], [9.93, 3.28, 11.02], [10.66, 2.28, 4.88], [4.58, 8.56, 5.07], [3.98, 10.88, 3.81], [2.25, 3.43, 10.96], [10.48, 7.85, 2.22], [9.76, 6.05, 10.67], [6.95, 4.6, 6.38], [6.23, 2.14, 8.25], [6.38, 0.76, 2.36]], "W": [[2.41, 3.79, 1.74], [3.84, 10.2, 5.44], [4.82, 7.09, 9.56], [6.81, 2.63, 9.86], [7.56, 9.3, 9.85], [0.2, 9.8, 9.32], [3.12, 2.27, 6.79], [8.06, 6.05, 6.21]], "Zn": [[2.9, 7.39, 5.36], [3.55, 8.3, 2.37], [1.76, 7.1, 11.0], [0.95, 9.19, 2.38], [3.11, 9.96, 10.65], [3.63, 2.9, 9.74], [2.23, 4.81, 5.19], [6.28, 8.16, 4.21], [10.85, 3.68, 7.46], [6.41, 7.33, 1.43], [0.36, 4.49, 10.72], [9.37, 8.3, 4.0], [6.75, 0.53, 7.2], [0.0, 6.34, 5.94], [6.65, 2.85, 5.24], [7.9, 10.96, 3.18], [4.86, 5.19, 3.69], [4.98, 4.83, 6.83], [10.34, 6.67, 8.95], [0.9, 6.48, 2.78], [2.9, 0.7, 2.38], [5.83, 2.57, 1.96], [0.4, 9.6, 5.94], [9.03, 2.47, 1.67], [9.9, 1.73, 9.73]]}}, "density": {"method": "The volume that VASP's r²SCAN+rVV10 gave after the learned potential's quench.", "known_error": "It was 4% from the measured density (root mean square) in 45 oxide glasses and dense films.", "g_per_cm3": 5.74}, "thermal_conductivity": {"method": "Calculated by the harmonic theory of Allen and Feldman, in r²SCAN+rVV10 without spin, by our plane-wave PAW DFT code. That relaxed the cell's atoms again at its volume, to 0.003 eV/Å, and found its force constants by perturbation theory, at 500 eV and Γ. They were interpolated to 4×4×4 wavevectors, with the long-ranged forces of the Born charges. A mode's diffusivity sums its couplings to the others by the heat flux, and we gave that sum's delta function a Gaussian's standard deviation of 0.94 meV, which is four spacings of the lower half of the modes. The modes have Bose–Einstein statistics, and the structure is frozen at every temperature. Anharmonicity, the long free paths of sound waves, any electrons' heat and a film's interfaces are left out.", "known_error": "It usually reads low, and it failed its check on films. For about 55 bulk oxide glasses at room temperature, it gave a median 0.8 of the measured value, and 0.65 to 1.1 for eight in ten. About a quarter of those were measured as diffusivities, which we multiplied by our own heat capacities. For 19 oxide and nitride films the median was 0.8 too, but that range was 0.5 to 1.6, and it predicted the changes between one laboratory's films no better than assuming none. In–Zn and In–Ga–Zn oxides read 0.45 to 0.75, and no oxide of Hf or Zr could be checked. Other temperatures are nearly unchecked, and the cold values can be much lower still, as Si₃N₄'s was at 100 K.", "at_300_k_w_per_m_k": 0.593, "along_x_y_and_z_at_300_k_w_per_m_k": [0.658, 0.558, 0.564], "by_temperature_w_per_m_k": {"100 K": 0.376, "150 K": 0.467, "200 K": 0.525, "250 K": 0.565, "300 K": 0.593, "400 K": 0.63, "500 K": 0.65, "600 K": 0.663}}, "dielectric_response": {"method": "Perturbation theory in r²SCAN+rVV10 by our DFT code, on a shifted 2×2×2 mesh, with the ions' part from the harmonic modes at Γ. One soft mode can dominate that part in a cell.", "known_error": "These weren't themselves checked against measurements. In 356 oxide cells both constants were a median 2% above those of a method in VASP, whose static constant erred by about 25% against measured oxides. That one was 1.6 to 1.8 times too high for five of nine films with much La or Zr, and only 0.4 to 0.6 of the four highest measured constants, those of Nb₂O₅, SrTa₂O₆, LaLuO₃ and a bismuth borate.", "electronic_dielectric_constant": 3.72, "static_dielectric_constant": 12.6, "mean_born_charges_e": {"Ga": 2.91, "O": -1.93, "W": 4.99, "Zn": 2.17}}, "run_times": ["r²SCAN+rVV10 relaxation, perturbation theory with a field and Allen–Feldman sums in our DFT code (102 atoms): 631 s on 16 vCPUs (AMD EPYC)."]}